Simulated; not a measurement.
{"series": "Core levels after adsorption of the compounds MF4 on hydroxylated monoclinic ZrO₂(-111), with 4.5 bridging OH per nm²", "what_changes": "the central atom M", "about": "These values are gathered from the members' own records, and the series may have further members that aren't given here. A pair of members is compared in the methods that have both. The methods disagree on it if two put it in opposite orders, each by more than any stated margin, and it's otherwise too close to tell if one is within that margin. Signs are counted likewise. A percentage is null where the mean size is within the margin. Agreement between methods doesn't show that they're right.", "quantities": [{"quantity": "shift of the named atom's line from the free molecule's, in eV", "methods_and_checks": ["Plane-wave PAW DFT in VASP 6.6.1, as the difference of total energies with and without a core hole, corrected on a surface for the hole's periodic images. Each functional takes the same structure, which r²SCAN+rVV10 in our DFT code relaxed, mostly from a learned potential's proposal. Each element's binding energies are tied to one measured line, so the functionals' agreement on their size shows little, and it's their changes between members that test them. The runs have a frozen core, and on our test molecules r²SCAN's 2p shifts of Al, Si, P and S were on average 6 to 7% larger than all-electron PySCF's, by up to 0.6 eV, and some metals' were off by as large a share or more. A small shift whose initial- and final-state parts nearly cancel can be off by a larger one. A member with unlike atoms of an element gives the sort that its note names. Unless the quantity names an element, that atom can be of another element from one member to the next, as the one that binds comes first. Outside metals each face has its own zero, its vacuum level, so a change of binding energy between faces includes that of their potentials, and spectra wouldn't show it as it stands. Members can differ in their site and coverage, and their own records have the known errors."], "members": [{"member": "SiF4", "note": "2p3/2 of Si in SiF4, bonded to 4 F, and to 2 O of the surface; counted from free SiF4's Si bonded to 4 F; its sort is unchecked against measurements", "r²SCAN": -3.91, "HSE06": -3.96, "PBEsol": -3.94}, {"member": "HfF4", "note": "4f7/2 of Hf in HfF4, bonded to 4 F, and to 2 O of the surface; counted from free HfF4's Hf bonded to 4 F; its sort is unchecked against measurements", "r²SCAN": -3.11, "HSE06": -3.13, "PBEsol": -3.16}], "agreement": {"margin": 0.1, "all methods": {"on_each_member's_sign": {"agree": 2, "disagree": 0}, "on_each_pair's_order": {"agree": 1, "disagree": 0}}, "HSE06 against r²SCAN": {"on_each_member's_sign": {"agree": 2, "disagree": 0}, "on_each_pair's_order": {"agree": 1, "disagree": 0}, "mean_difference": -0.035, "mean_absolute_difference_as_percent_of_the_mean_size": 1.0, "mean_absolute_difference_in_changes_between_members_as_percent_of_their_mean_size": 3.7}, "PBEsol against r²SCAN": {"on_each_member's_sign": {"agree": 2, "disagree": 0}, "on_each_pair's_order": {"agree": 1, "disagree": 0}, "mean_difference": -0.04, "mean_absolute_difference_as_percent_of_the_mean_size": 1.1, "mean_absolute_difference_in_changes_between_members_as_percent_of_their_mean_size": 2.5}}}, {"quantity": "F 1s binding energy from the clean face's vacuum level, in eV", "methods_and_checks": ["Plane-wave PAW DFT in VASP 6.6.1, as the difference of total energies with and without a core hole, corrected on a surface for the hole's periodic images. Each functional takes the same structure, which r²SCAN+rVV10 in our DFT code relaxed, mostly from a learned potential's proposal. Each element's binding energies are tied to one measured line, so the functionals' agreement on their size shows little, and it's their changes between members that test them. The runs have a frozen core, and on our test molecules r²SCAN's 2p shifts of Al, Si, P and S were on average 6 to 7% larger than all-electron PySCF's, by up to 0.6 eV, and some metals' were off by as large a share or more. A small shift whose initial- and final-state parts nearly cancel can be off by a larger one. A member with unlike atoms of an element gives the sort that its note names. Unless the quantity names an element, that atom can be of another element from one member to the next, as the one that binds comes first. Outside metals each face has its own zero, its vacuum level, so a change of binding energy between faces includes that of their potentials, and spectra wouldn't show it as it stands. Members can differ in their site and coverage, and their own records have the known errors."], "members": [{"member": "SiF4", "note": "1s of F in SiF4, bonded to Si, and to Zr of the surface; its sort is unchecked against measurements", "r²SCAN": 690.16, "HSE06": 690.09, "PBEsol": 690.13}, {"member": "HfF4", "note": "1s of F in HfF4, bonded to Hf, and to Zr of the surface; its sort is unchecked against measurements", "r²SCAN": 690.18, "HSE06": 690.15, "PBEsol": 690.15}], "agreement": {"margin": 0.1, "all methods": {"on_each_member's_sign": {"agree": 2, "disagree": 0}, "on_each_pair's_order": {"agree": 0, "disagree": 0, "too_close_to_tell": 1}}, "HSE06 against r²SCAN": {"on_each_member's_sign": {"agree": 2, "disagree": 0}, "on_each_pair's_order": {"agree": 0, "disagree": 0, "too_close_to_tell": 1}, "mean_difference": -0.05, "mean_absolute_difference_as_percent_of_the_mean_size": 0.0, "mean_absolute_difference_in_changes_between_members_as_percent_of_their_mean_size": null}, "PBEsol against r²SCAN": {"on_each_member's_sign": {"agree": 2, "disagree": 0}, "on_each_pair's_order": {"agree": 0, "disagree": 0, "too_close_to_tell": 1}, "mean_difference": -0.03, "mean_absolute_difference_as_percent_of_the_mean_size": 0.0, "mean_absolute_difference_in_changes_between_members_as_percent_of_their_mean_size": null}}}, {"quantity": "shift from the substrate's own line, of a surface atom that the species has changed, in eV", "methods_and_checks": ["Plane-wave PAW DFT in VASP 6.6.1, as the difference of total energies with and without a core hole, corrected on a surface for the hole's periodic images. Each functional takes the same structure, which r²SCAN+rVV10 in our DFT code relaxed, mostly from a learned potential's proposal. Each element's binding energies are tied to one measured line, so the functionals' agreement on their size shows little, and it's their changes between members that test them. The runs have a frozen core, and on our test molecules r²SCAN's 2p shifts of Al, Si, P and S were on average 6 to 7% larger than all-electron PySCF's, by up to 0.6 eV, and some metals' were off by as large a share or more. A small shift whose initial- and final-state parts nearly cancel can be off by a larger one. A member with unlike atoms of an element gives the sort that its note names. Unless the quantity names an element, that atom can be of another element from one member to the next, as the one that binds comes first. Outside metals each face has its own zero, its vacuum level, so a change of binding energy between faces includes that of their potentials, and spectra wouldn't show it as it stands. Members can differ in their site and coverage, and their own records have the known errors."], "members": [{"member": "SiF4", "note": "3d5/2 of surface Zr bonded to 6 O, and to F of the species; its sort is unchecked against measurements", "r²SCAN": 0.2, "HSE06": 0.21, "PBEsol": 0.2}, {"member": "HfF4", "note": "3d5/2 of surface Zr bonded to 6 O, and to F of the species; its sort is unchecked against measurements", "r²SCAN": 0.09, "HSE06": 0.1, "PBEsol": 0.1}], "agreement": {"margin": 0.1, "all methods": {"on_each_member's_sign": {"agree": 1, "disagree": 0, "too_close_to_tell": 1}, "on_each_pair's_order": {"agree": 0, "disagree": 0, "too_close_to_tell": 1}}, "HSE06 against r²SCAN": {"on_each_member's_sign": {"agree": 1, "disagree": 0, "too_close_to_tell": 1}, "on_each_pair's_order": {"agree": 1, "disagree": 0}, "mean_difference": 0.01, "mean_absolute_difference_as_percent_of_the_mean_size": 6.9, "mean_absolute_difference_in_changes_between_members_as_percent_of_their_mean_size": 0.0}, "PBEsol against r²SCAN": {"on_each_member's_sign": {"agree": 1, "disagree": 0, "too_close_to_tell": 1}, "on_each_pair's_order": {"agree": 0, "disagree": 0, "too_close_to_tell": 1}, "mean_difference": 0.005, "mean_absolute_difference_as_percent_of_the_mean_size": 3.4, "mean_absolute_difference_in_changes_between_members_as_percent_of_their_mean_size": 9.1}}}]}